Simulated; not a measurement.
{"formula": "CuPt2S4", "space_group": "P2/m", "property": "point defect", "of": {"defect": "As on S's site", "site": ["S", "2n", 0.2366, 0.5, 0.783]}, "method": {"name": "HSE06 supercell at one k-point, with the atoms held where r²SCAN left them after a search in PBEsol, and corrected for its size", "program": "VASP 6.6.1, with our DFT code for the band gap and the permittivities, and pydefect 0.10.1 for the correction", "known_error": "Only two deep acceptors' levels were checked, which were 0.06 and 0.13 eV deeper than measured."}, "notes": ["Only the nearest neighbours are listed, so longer bonds may be left out.", "The remaining notes are on the crystal's structure and ground state.", "r²SCAN puts Cu's and Ag's filled d levels too high, so such a compound's gap is typically 0.6 to 1.1 eV too narrow, and can close."], "caution": "Some of these results are doubtful; see the notes after them.", "structure": {"cell": {"a": 6.23, "b": 6.931, "c": 6.417, "beta": 115.22}, "sites": [["Cu", "2m", 0.1612, 0, 0.3577], ["Pt", "1b", 0, 0.5, 0], ["Pt", "1h", 0.5, 0.5, 0.5], ["Pt", "2j", 0.5, 0.2484, 0], ["S", "2m", 0.2468, 0, 0.755], ["S", "2n", 0.2366, 0.5, 0.783], ["S", "4o", 0.2834, 0.2676, 0.2308]], "relaxed_in": "r²SCAN", "starting_structure": "a calculated one from the Materials Project"}, "values": {"host_band_gap_eV": 0.9, "stable_charges": [0, -1], "transition_levels": [{"charges": "0/-1", "above_valence_band_eV": null, "below_conduction_band_eV": null}]}, "ground_state": {"method": "r²SCAN", "program": "our DFT code", "energy_above_hull_meV_per_atom": 0, "magnetic_order": "none"}, "notes_on_the_results": {"notes": ["Charges from +1 to −1 were calculated, in a supercell of 56 atoms whose images lie 9.7 Å apart. There, at one mean-value k-point, away from Γ, VASP relaxed ten defect structures with PBEsol, and then, with r²SCAN, the best at each charge that the defect held. A relaxation stops, often at its first step in the second functional, once it is predicted to gain under 4 meV more in the first or 8 meV in the second, and that gain is counted. One that runs out of steps may have up to 50 meV left. The size correction (after Kumagai and Oba) uses a static permittivity of 14 to 25 by axis. Of three sites it is on the one that is lowest at a charge of −1, by 0.23 and 0.54 eV in PBEsol. Its other charges were started only there, and on another site its levels may differ.", "VASP then ran HSE06 on three of the defect's structures and on the perfect cell, with the atoms held. Those are the states that were stable in r²SCAN or might become so, and the hybrid hasn't tested any other charge. The valence-band top is the perfect cell's highest level, moved by r²SCAN's step from its k-point to the true top, and the gap of 0.9 eV is HSE06's by our DFT code. These values leave out spin–orbit coupling, which widens the ground state's gap by 0.07 eV.", "A carrier is widely spread in the hybrid. In so small a cell its exchange with itself and the size correction then make its level too deep, so that isn't settled. In our tests such acceptors came out 0.15 to 0.35 eV deeper than measured.", "As the Fermi level rises through the gap, the defect's charge goes from 0 to −1. (0/−1) isn't settled, and came out 0.30 eV above the valence-band top and 0.60 eV below the conduction-band bottom. No positive state was found to be stable in the gap (though the crossing (+1/0) lies only 0.02 eV inside the valence band).", "Counting from the valence-band top, the study from r²SCAN's energies, in the same gap, has (0/−1) shallow, about 0.033 eV from the valence-band top by a hydrogen-like model.", "At a charge of −1, it has 4 Pt at 2.46 to 2.77 Å, where S had 4 Pt at 2.39 to 2.92 Å. At a charge of 0, with one unpaired electron and 47% of the atoms' spin on one As, one S and two Pt, it has 4 Pt at 2.44 to 2.75 Å, where S had 4 Pt at 2.39 to 2.92 Å.", "At a charge of 0 a carrier has a wide orbital, which in so small a cell gains up to 0.13 eV too much by exchange with itself, so it may be bound that much less."]}, "run_times": {"this_property": ["Our DFT code, r²SCAN single point (14 atoms, 40 k-points): 9 s on 4 vCPUs (AMD EPYC).", "Our DFT code, HSE06 single point with band energies (14 atoms, 72 k-points, bands at 6 k-points): 4.0 min on 16 vCPUs (AMD EPYC).", "Our DFT code, HSE06 single point (14 atoms, 72 k-points): 3.0 min on 16 vCPUs (AMD EPYC).", "Our DFT code, r²SCAN single point with band energies (14 atoms, 90 k-points, bands at 4 k-points): 18 s on 4 vCPUs (AMD EPYC).", "Our DFT code, r²SCAN DFPT Γ-point phonons, permittivity and Born charges with their ground state (14 atoms, 168 k-points, further k-points of its own for the field's response): 4.8 min on 16 vCPUs (AMD EPYC).", "pydefect, finite-size charge corrections, 12 runs: 2 to 3 s each on 4 vCPUs, summing to 26 s.", "Its runs, timed or not, include those on the perfect crystal, and the semilocal search for the defect's structures."]}}